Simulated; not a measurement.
{"formula": "C10H15Cl2N3Zn", "space_group": "P-1", "property": "effective masses", "method": {"name": "r²SCAN+rVV10 without spin–orbit coupling or phonons, as the bare bands' conductivity masses, averaged over each edge's carriers at 300 K", "program": "The DFT code and BoltzTraP2 26.3.1"}, "notes": ["A carrier's mass is the harmonic mean over directions.", "The distance to the next band is the least at one k-point, among the states within 0.1 eV of the edge.", "Coordinates of k are in the reciprocal axes of the conventional cell.", "The remaining notes are on the crystal's structure and ground state.", "In a crystal of molecules, the gap in r²SCAN+rVV10 was typically 35 to 45% narrower than by G₀W₀ in our tests."], "caution": "Some of these results are doubtful; see the notes after them.", "values": {"electron_mass_mₑ": 6.5, "electron_masses_by_direction_mₑ": {"at 23° from [111]": 3.8, "at 10° from [1−1−1]": 6.9, "at 17° from [1−11]": 20}, "electron_density_of_states_mass_mₑ": 6.1, "effective_density_of_conduction_states_at_300_K_per_cm3": 3.8e+20, "conduction_bottom_at": "zone-boundary point k = (0, 0.5, 0)", "distance_to_the_next_conduction_band_eV": 0.15, "hole_mass_mₑ": 5.2, "hole_masses_by_direction_mₑ": {"at 5° from a": 2.7, "at 21° from [111]": 5.7, "at 16° from [01−1]": 42}, "hole_density_of_states_mass_mₑ": 6.6, "effective_density_of_valence_states_at_300_K_per_cm3": 4.2e+20, "valence_top_at": "near k = (−0.07, 0.28, 0.2)", "distance_to_the_next_valence_band_eV": 0.0}, "structure": {"cell": {"a": 8.176, "b": 8.131, "c": 10.492, "alpha": 111.06, "beta": 95.99, "gamma": 104.82}, "sites": [["N", "2i", 0.1109, 0.1582, 0.3658], ["N", "2i", 0.2179, 0.0013, 0.786], ["N", "2i", 0.2231, 0.3074, 0.9898], ["H", "2i", 0.0408, 0.2928, 0.2424], ["H", "2i", 0.0589, 0.4162, 0.4238], ["H", "2i", 0.0845, 0.147, 0.4562], ["H", "2i", 0.0979, 0.4913, 0.0874], ["H", "2i", 0.1982, 0.8256, 0.5802], ["H", "2i", 0.2545, 0.7371, 0.7057], ["H", "2i", 0.3396, 0.3856, 0.4689], ["H", "2i", 0.3301, 0.245, 0.2927], ["H", "2i", 0.348, 0.693, 0.2841], ["H", "2i", 0.3533, 0.1118, 0.5311], ["H", "2i", 0.3638, -0.0095, 0.3558], ["H", "2i", 0.367, 0.6754, 0.9061], ["H", "2i", 0.3734, 0.3896, 0.713], ["H", "2i", 0.4655, 0.0285, 0.8822], ["H", "2i", 0.4673, 0.8032, 0.534], ["Zn", "2i", 0.0168, 0.1175, 0.8051], ["C", "2i", 0.0162, 0.2775, 0.3387], ["C", "2i", 0.1765, 0.8162, 0.6792], ["C", "2i", 0.2185, 0.4591, 0.0922], ["C", "2i", 0.2992, 0.2412, 0.3906], ["C", "2i", 0.3569, 0.0834, 0.8798], ["C", "2i", 0.3599, 0.5716, 0.203], ["C", "2i", 0.3685, 0.2594, 0.993], ["C", "2i", 0.3929, 0.1283, 0.4387], ["C", "2i", 0.4836, 0.6351, 0.9018], ["C", "2i", 0.4886, 0.4754, 0.7948], ["Cl", "2i", 0.0254, 0.3018, 0.6826], ["Cl", "2i", 0.1921, 0.8789, 0.068]], "relaxed_in": "r²SCAN+rVV10", "starting_structure": "a measured one from the Crystallography Open Database"}, "ground_state": {"method": "r²SCAN+rVV10", "program": "dft", "energy_above_hull_meV_per_atom": 159, "magnetic_order": "none"}, "notes_on_the_results": {"notes": ["HSE06 puts the valence top at zone-boundary point k = (0, 0, 0.5), so the holes' masses may differ from these.", "The remaining notes are on the crystal's structure and ground state.", "Its volume ends 8% smaller than in the measured structure from which it began. The calculation leaves out thermal and zero-point expansion."], "on_the_method": {"known_error": "We have no test on crystals of molecules or on bands as narrow as its electrons' and holes', whose masses depend strongly on the functional, and whose real carriers often hop as small polarons."}}, "run_times": {"this_property": ["r²SCAN+rVV10 single point with band energies, 6 runs (62 atoms, 18 k-points): from 12 s (bands at 2 k-points) to 73 s (bands at 320 k-points) on 16 vCPUs (Intel Xeon), summing to 4.5 min.", "BoltzTraP2, band interpolation and Boltzmann transport (62 atoms, 4 bands, 354 irreducible k-points): 3 s on 4 vCPUs (Intel Xeon).", "Together these used 71 vCPU-minutes."]}}